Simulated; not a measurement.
{"formula": "CaAgAuSn", "space_group": "F-43m", "property": "band gap", "method": {"name": "HSE06, without phonons or spin–orbit coupling", "program": "dft", "known_error": "In our tests HSE06 closed several narrow gaps, of up to 0.3 eV, and an optical one of 0.75 eV. A zero can also be false where the real crystal has a lower symmetry."}, "values": {"band_gap_eV": 0.0, "band_gap_with_spin_orbit_eV": null}, "structure": {"cell": {"a": 7.001}, "sites": [["Ca", "4a", 0, 0, 0], ["Ag", "4c", 0.25, 0.25, 0.25], ["Au", "4d", 0.75, 0.75, 0.75], ["Sn", "4b", 0.5, 0.5, 0.5]], "relaxed_in": "r²SCAN", "starting_structure": "a calculated one from the Open Quantum Materials Database"}, "ground_state": {"method": "r²SCAN", "program": "dft", "energy_above_hull_meV_per_atom": 137, "band_gap_eV": 0.0, "band_gap_with_spin_orbit_eV": 0.0, "magnetic_order": "none"}, "notes_on_the_results": {"notes": ["HSE06 with spin–orbit coupling wasn't run, since so plain a metal would have no gap with it either."]}, "run_times": {"this_property": ["HSE06 single point with band energies (4 atoms, 6×6×6 k-mesh, bands at 3 k-points): 19 s on 16 vCPUs (AMD EPYC)."]}}